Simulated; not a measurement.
{"material": "amorphous Zr₄₂Al₂₈Si₂₁Cu₉", "family": "amorphous metals", "design": {"base": "Zr", "second": "Si", "second_percent": 21, "third": "Al", "third_percent": 28, "fourth": "Cu", "fourth_percent": 9}, "nominal_atomic_percent": {"Al": 28.0, "Cu": 9.0, "Si": 21.0, "Zr": 42.0}, "method": "One cell of this glass, which learned potentials quenched from the melt and DFT then relaxed. One cell's values scatter about the glass's. So fast a quench leaves more disorder than a real glass has, and the composition may really crystallise or unmix. VASP then calculated the cells in r²SCAN at one k-point, without spin. A cell counts as relaxed if no force is over 0.15 eV/Å. For the moduli, our DFT code relaxed the atoms of this cell further, to a tolerance of 0.01 eV/Å, in r²SCAN at one k-point, at VASP's volume and with spin treated as in VASP. No atom moved by more than 0.03 Å. Our DFT code then relaxed the atoms again under each of six strains, at ±1%. A cell gives no moduli if an atom then moves by over 0.15 Å. One k-point is coarse for a metal, so a finer mesh could move the moduli either way. The moduli are Voigt's averages, an upper bound. Neighbours are counted within the mean of their solid-angle shells, and their means are over the atoms. The mean bond length averages each kind of bond's median. The formation energy is from the elements' crystals and molecules, whose runs had their own cutoff and k-meshes, with no correction.", "check_against_measurements": {"summary": "Against measurements on amorphous metals, this method's mean error, and its root-mean-square error in a change, were: density 3% high and 9% (31 cases); Young's modulus 9% low and 17% (58 cases, and 2 with no value). Over amorphous materials of all sorts, they were 1% high and 2% for 50 bond lengths, and 1% high and 13% for 53 coordination numbers. No formation energy or thermal conductivity was compared. Magnetisations were compared almost only for alloys rich in Fe, Co and Ni. The spins start parallel, so a dilute alloy can keep a moment here and really be no ferromagnet, as Co₄₅Y₅₅ did, with 0.12 T. Moduli for which DFT relaxed the atoms under strain, as here, weren't compared with measurements. In those that were, a learned potential proposed how the atoms shift, which relaxes them less fully, and so gives stiffer values. So this record's method is probably further below measured moduli, on average, than that comparison shows.", "properties": {"density": {"bar": "missed, with an error in a change of 9%, against a bar of 5.5% and 80% for predicting no change", "least_change_taken_as_resolved": "10%"}, "Young's modulus": {"bar": "unchecked", "least_change_taken_as_resolved": "22%"}}}, "atoms_in_the_cell": {"Al": 27, "Cu": 9, "Si": 21, "Zr": 41}, "density_g_per_cm3": 5.274, "youngs_modulus_gpa": 121.035, "mean_coordination": 11.755, "mean_bond_length_angstrom": 2.931, "formation_energy_ev_per_atom": -0.466, "bulk_modulus_gpa": 116.917, "shear_modulus_gpa": 45.589, "failures": [], "structure_from_the_learned_potential": {"cubic_cell_side_angstrom": 12.115, "positions_angstrom": {"Al": [[7.113, 10.245, 6.014], [5.561, 1.976, 3.899], [4.631, 5.462, 9.843], [11.391, 2.394, 4.912], [1.083, 4.63, 7.135], [1.833, 2.48, 6.019], [5.609, 5.169, 7.502], [1.9, 8.963, 6.526], [9.663, 8.26, 8.713], [11.004, 4.685, 8.846], [8.745, 10.847, 8.393], [8.171, 2.949, 0.065], [9.11, 5.309, 0.683], [2.082, 6.561, 5.401], [3.423, 6.091, 0.056], [11.558, 10.972, 8.931], [0.431, 8.231, 8.762], [8.926, 8.014, 6.179], [5.209, 6.2, 3.111], [9.142, 2.711, 8.477], [1.485, 2.595, 10.434], [6.872, 1.602, 1.743], [11.484, 6.368, 1.872], [4.446, 11.707, 4.389], [9.412, 7.97, 1.144], [8.743, 4.681, 10.368], [6.705, 6.097, 5.42]], "Cu": [[6.185, 0.412, 5.902], [7.521, 0.974, 8.019], [4.955, 7.681, 1.162], [2.142, 7.773, 10.462], [9.35, 6.16, 3.004], [4.14, 1.919, 5.791], [3.58, 3.683, 11.231], [10.262, 8.075, 4.127], [10.444, 3.886, 6.583]], "Si": [[1.737, 0.6, 8.966], [2.246, 4.496, 3.293], [4.725, 9.608, 2.729], [9.262, 5.366, 5.174], [1.449, 11.665, 1.715], [8.73, 1.806, 3.691], [9.295, 10.248, 2.081], [0.414, 8.1, 4.316], [4.107, 9.157, 7.723], [1.152, 7.108, 0.333], [9.315, 10.228, 4.642], [7.21, 6.88, 1.533], [10.089, 0.533, 10.249], [2.564, 1.801, 0.535], [5.499, 2.328, 11.916], [0.349, 9.35, 11.082], [4.922, 10.755, 11.165], [7.191, 9.683, 10.149], [5.175, 1.469, 7.81], [0.011, 1.691, 1.266], [0.47, 0.276, 5.552]], "Zr": [[4.811, 8.205, 10.375], [6.113, 5.015, 0.099], [7.77, 7.222, 10.866], [3.915, 0.894, 10.315], [7.293, 11.536, 3.464], [11.95, 9.33, 1.662], [1.4, 5.298, 9.965], [10.491, 3.437, 2.368], [2.474, 7.136, 2.689], [8.481, 5.653, 7.817], [7.196, 3.097, 6.132], [12.051, 5.126, 4.329], [2.923, 11.818, 6.774], [0.475, 12.072, 11.331], [4.273, 3.584, 1.917], [2.056, 10.323, 3.897], [9.745, 10.01, 11.209], [7.381, 8.378, 3.693], [3.354, 3.33, 8.256], [4.439, 0.082, 1.483], [4.083, 4.538, 5.14], [2.455, 10.221, 9.451], [3.078, 6.728, 7.901], [7.256, 0.298, 10.948], [5.712, 11.063, 8.431], [11.853, 1.864, 8.041], [11.409, 9.986, 6.304], [1.991, 1.753, 3.359], [6.854, 9.706, 0.782], [9.458, 0.499, 6.09], [9.538, 0.57, 0.884], [10.895, 2.995, 11.211], [6.576, 8.061, 7.804], [1.174, 4.26, 0.902], [10.932, 6.789, 10.94], [11.442, 6.76, 6.762], [6.408, 3.194, 9.529], [11.106, 12.087, 3.316], [2.86, 9.545, 0.472], [7.359, 4.34, 3.037], [4.478, 8.307, 5.177]]}}, "structure_relaxed_by_dft": {"cubic_cell_side_angstrom": 12.103, "positions_angstrom": {"Al": [[6.984, 10.211, 5.969], [5.605, 2.027, 3.916], [4.589, 5.413, 9.839], [11.363, 2.327, 4.897], [1.067, 4.653, 7.177], [1.823, 2.565, 5.947], [5.598, 5.189, 7.504], [1.893, 8.936, 6.509], [9.66, 8.256, 8.701], [10.984, 4.706, 8.86], [8.696, 10.837, 8.426], [8.188, 2.956, 0.104], [9.077, 5.331, 0.719], [2.046, 6.475, 5.358], [3.427, 6.1, 0.051], [11.527, 10.947, 8.922], [0.387, 8.218, 8.756], [8.929, 7.961, 6.069], [5.229, 6.143, 3.01], [9.156, 2.69, 8.528], [1.473, 2.552, 10.434], [6.824, 1.63, 1.719], [11.49, 6.375, 1.908], [4.447, 11.711, 4.367], [9.404, 7.976, 1.182], [8.73, 4.676, 10.381], [6.757, 6.096, 5.398]], "Cu": [[6.163, 0.433, 5.913], [7.483, 0.975, 8.067], [4.987, 7.703, 1.115], [2.151, 7.733, 10.43], [9.34, 6.178, 3.095], [4.11, 1.935, 5.765], [3.54, 3.67, 11.22], [10.229, 8.331, 3.886], [10.396, 3.781, 6.612]], "Si": [[1.643, 0.453, 8.968], [2.276, 4.522, 3.298], [4.704, 9.599, 2.726], [9.277, 5.281, 5.23], [1.417, 11.661, 1.746], [8.751, 1.822, 3.763], [9.285, 10.217, 2.177], [0.393, 8.088, 4.304], [4.144, 9.134, 7.649], [1.15, 7.115, 0.335], [9.231, 10.294, 4.749], [7.208, 6.909, 1.529], [10.063, 0.5, 10.263], [2.532, 1.788, 0.546], [5.456, 2.319, 11.878], [0.376, 9.324, 11.039], [4.936, 10.721, 11.111], [7.16, 9.693, 10.167], [5.142, 1.498, 7.8], [0.053, 1.662, 1.299], [0.552, 0.253, 5.513]], "Zr": [[4.856, 8.152, 10.291], [6.114, 5.015, 0.089], [7.786, 7.232, 10.872], [3.879, 0.885, 10.285], [7.286, 11.59, 3.476], [11.938, 9.352, 1.584], [1.381, 5.287, 9.989], [10.492, 3.446, 2.337], [2.499, 7.18, 2.674], [8.468, 5.685, 7.848], [7.239, 3.107, 6.131], [12.016, 5.021, 4.324], [2.949, 11.811, 6.784], [0.457, 12.039, 11.332], [4.278, 3.56, 1.909], [2.063, 10.272, 3.885], [9.744, 9.985, 11.209], [7.298, 8.423, 3.662], [3.334, 3.373, 8.221], [4.41, 0.08, 1.446], [4.189, 4.534, 5.086], [2.522, 10.16, 9.427], [3.075, 6.712, 7.853], [7.254, 0.31, 10.957], [5.699, 11.061, 8.409], [11.935, 1.959, 8.061], [11.401, 9.973, 6.293], [2.019, 1.738, 3.353], [6.884, 9.756, 0.802], [9.446, 0.524, 6.187], [9.498, 0.558, 0.932], [10.893, 2.976, 11.223], [6.6, 8.072, 7.741], [1.182, 4.258, 0.922], [10.889, 6.796, 10.982], [11.449, 6.765, 6.701], [6.431, 3.171, 9.521], [11.091, 12.028, 3.338], [2.867, 9.546, 0.453], [7.383, 4.29, 3.011], [4.437, 8.163, 5.148]]}}, "run_times": ["tight r²SCAN relaxation in our DFT code, 6 runs (98 to 102 atoms): 22 to 41 s each on 16 vCPUs (AMD EPYC, Intel Xeon).", "r²SCAN relaxations in our DFT code at a strain of each sign, 24 runs (98 to 102 atoms): 42 to 189 s each on 16 vCPUs (AMD EPYC, Intel Xeon)."]}